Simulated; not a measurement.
{"formula": "TiFe2Pt9", "space_group": "P4/mmm", "property": "orbital make-up of the electronic states", "method": {"name": "r²SCAN, with Löwdin's projections of the states", "program": "our DFT code", "known_error": "In our tests on 61 crystals, our DFT code and VASP agreed within 0.05 eV on a centre and 1 point on a share nine times in ten, but another choice of orbitals often changes a share by 10 to 60% of itself, and typically moves a centre by 0.1 eV, or by 0.3 for an early metal's d and 0.7 for a metal's p."}, "notes": ["Our DFT code projects the states on free atoms' orbitals, made orthogonal by Löwdin's method, and our own script averages over energy, so counts and shares are approximate.", "A shell's centre is the mean energy of the middle 80% of its filled states, over all its element's atoms, and its marks are the means around their 10% and 90% points. Its count includes its share of the bonds, so a formally empty shell has one too.", "Energies are from the Fermi level, and states are counted down to −12 eV, or −17 for Ti 3d. A shell may have gaps between its marks, so its centre is a mean and needn't be a level. Weight in a distant band can pull a mark far out, and the centre too.", "Densities of states are of both spins, and are converged to about 5%, except beside narrow peaks and in dips. Those at the Fermi level are averaged over about 0.1 eV, so beside a steep edge they take in its tail.", "The rest of the states lies in shells that aren't named, such as most elements' outer s, or in no orbital, as between the atoms. Most metals' empty p shells aren't projected on, so their neighbours' counts and shares take in part of that weight.", "These states are calculated without spin–orbit coupling, which would split Pt 5d.", "The remaining notes are on the crystal's structure and ground state.", "r²SCAN can give a metal moments that are too large, or that the real one lacks, and can choose the wrong order."], "structure": {"cell": {"a": 3.894, "c": 11.695}, "sites": [["Ti", "1a", 0, 0, 0], ["Fe", "2g", 0, 0, 0.3375], ["Pt", "1c", 0.5, 0.5, 0], ["Pt", "2e", 0, 0.5, 0.5], ["Pt", "2h", 0.5, 0.5, 0.3332], ["Pt", "4i", 0, 0.5, 0.1661]], "relaxed_in": "r²SCAN", "starting_structure": "a calculated one from the Alexandria database"}, "values": {"filled_shells": {"Ti 3d": {"electrons_per_atom": 2.8, "centre_eV": -3.11, "lower_mark_eV": -6.3, "upper_mark_eV": -0.7}, "Fe 3d": {"electrons_per_atom": 6.3, "centre_eV": -4.24, "lower_mark_eV": -6.2, "upper_mark_eV": -1.4}, "Pt 5d": {"electrons_per_atom": 9.0, "centre_eV": -3.74, "lower_mark_eV": -6.3, "upper_mark_eV": -1.2}}, "states_at_the_fermi_level_per_eV_per_atom": 0.6, "mean_states_per_eV_per_atom_in_ranges_from_the_fermi_level": {"−1.5 to 0 eV": 0.8, "−0.3 to 0 eV": 0.7, "0 to 0.3 eV": 0.5, "0 to 1.5 eV": 0.89}, "shares_at_the_fermi_level_percent": {"Pt 5d": 82, "Fe 3d": 9, "Ti 3d": 3, "the rest": 6}, "states_at_the_fermi_level_per_eV_per_atom_of_its_element": {"Ti 3d": 0.23, "Fe 3d": 0.32, "Pt 5d": 0.66}}, "ground_state": {"method": "r²SCAN", "program": "our DFT code", "energy_above_hull_meV_per_atom": 0, "magnetic_order": "antiferromagnetic"}, "notes_on_the_results": {"notes": ["Within 1.5 eV of the Fermi level the density of states, per eV and atom and averaged over about 0.1 eV, is highest (1.68) at +0.80 eV. It stays above half of that from +0.53 to +1.08 eV. Within 1.5 eV of the Fermi level it is lowest (0.48) at +0.30 eV."]}, "run_times": {"this_property": ["Our DFT code, r²SCAN single point with density of states (24 atoms, 225 k-points, 1,377-point k-mesh for the density of states, spin-polarised): 9.7 min on 16 vCPUs (AMD EPYC)."]}}